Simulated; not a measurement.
{"formula": "MgHf2Rh4Zn", "space_group": "R-3m", "property": "surface energy and work function", "of": {"face": "(0 1 -1 8)", "termination": "MgHf2Rh4Zn, with MgHf2Rh4Zn at 2.22 Å beneath it as cut"}, "method": {"name": "r²SCAN on a slab", "program": "dft", "known_error": "In our r²SCAN tests, work functions were 0.2 eV too low on average and up to 0.7 (37 faces of 16 crystals), and five elements' mean surface energies within 21% of measurement; compounds' are untested."}, "notes": ["The surface stress is rough: in our test on one face of a metal, it went from 0.8 to 1.9 N/m with the mesh and the thickness.", "The slab is bare and stoichiometric. A learned potential (PET-OMat) chose its cut and starting positions, from which r²SCAN relaxed it. A reconstruction may have been missed, and no other thickness was tried.", "The values leave out spin–orbit coupling."], "structure": {"cell": {"a": 4.437, "c": 21.763}, "sites": [["Mg", "3a", 0, 0, 0], ["Hf", "6c", 0, 0, 0.2483], ["Rh", "6c", 0, 0, 0.1252], ["Rh", "6c", 0, 0, 0.3753], ["Zn", "3b", 0, 0, 0.5]], "relaxed_in": "r²SCAN", "starting_structure": "a calculated one from the Alexandria database", "slab": {"atoms": 40, "thickness_A": 11.1, "surface_cell": {"a": 4.44, "b": 12.56, "gamma": 90.0}}}, "values": {"surface_energy_J_per_m2": 2.01, "work_function_eV": 4.33, "tensile_surface_stress_averaged_over_directions_N_per_m": 2.7, "outer_atoms_move_out_from_slab_middle_A": {"Hf": -0.08, "Rh": -0.11, "Zn": 0.11, "Mg": 0.34}}, "ground_state": {"method": "r²SCAN", "program": "dft", "energy_above_hull_meV_per_atom": 3, "magnetic_order": "none"}, "notes_on_the_results": {"notes": ["The cut breaks 14.4 Hf–Rh (2.68 to 2.76 Å), 14.4 Rh–Rh (3.13 to 3.15 Å), 7.2 Hf–Zn (3.12 Å), 7.2 Mg–Hf (3.16 Å), 7.2 Mg–Rh (2.72 Å) and 7.2 Rh–Zn (2.71 to 2.72 Å) bonds per nm², for the two new faces together."]}, "run_times": {"this_property": ["The learned potential PET-OMat, first guess at the structure, which DFT may not use (8 atoms): 11 s on 4 vCPUs (AMD EPYC).", "The learned potential PET-OMat, screening and relaxations of candidate slabs, 3 runs (at most 112 atoms): from 21 s (1 face) to 2.6 min (15 faces) on 16 vCPUs (AMD EPYC), summing to 3.7 min.", "r²SCAN relaxation in a fixed cell, 5 runs (cell with vacuum): from 18 s (16 atoms, 81 k-points, 4 steps) to 2.2 min (48 atoms, 25 k-points, 4 steps) on 16 vCPUs, summing to 5.2 min.", "r²SCAN single point, 9 runs: from 24 s (16 atoms, 169 k-points, cell with vacuum) to 2.1 min (16 atoms, 936 k-points) on 16 vCPUs, summing to 9.4 min.", "r²SCAN single point (8 atoms, 1,521 k-points): 78 s on 4 vCPUs (Intel Xeon).", "Together these used 5.0 vCPU-hours.", "These runs were for 5 cuts of its faces together."]}}